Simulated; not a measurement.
{"formula": "C7H8N2O4S", "space_group": "P-1", "property": "band gap under pressure", "method": {"name": "r²SCAN+rVV10, from cells of slightly less and more volume with the shape and atoms relaxed, at 0 K", "program": "dft", "known_error": "In our tests of r²SCAN on nine mostly stiff crystals without moments, the gap's dE/d ln V was on average 1.0 eV from the measured one and its dE/dP 7 meV per GPa, though a soft crystal's error per GPa can be many times that."}, "notes": ["Its molecules, chains or layers are only weakly bound to one another, so the modulus, and any slope per GPa, is rough.", "The remaining notes are on the crystal's structure and ground state.", "In a crystal of molecules, the gap in r²SCAN+rVV10 was typically 35 to 45% narrower than by G₀W₀ in our tests."], "values": {"gap_slope_with_pressure_meV_per_GPa": -115, "gap_slope_with_log_volume_eV": 1.58, "least_direct_gap_slope_with_log_volume_eV": 1.47, "hydrostatic_bulk_modulus_GPa": 13.8}, "structure": {"cell": {"a": 6.658, "b": 8.046, "c": 8.564, "alpha": 99.74, "beta": 109.26, "gamma": 98.39}, "sites": [["C", "2i", -0.0032, 0.0406, 0.2186], ["C", "2i", 0.0681, 0.2162, 0.2347], ["C", "2i", 0.1049, 0.9681, 0.3495], ["C", "2i", 0.2427, 0.3136, 0.3798], ["C", "2i", 0.2789, 0.0611, 0.4939], ["C", "2i", 0.3471, 0.2361, 0.5072], ["C", "2i", 0.416, 0.6856, 0.8659], ["H", "2i", 0.058, 0.4236, 0.1224], ["H", "2i", 0.1353, 0.038, 0.893], ["H", "2i", 0.2914, 0.4512, 0.3922], ["H", "2i", 0.3568, -0.0004, 0.5935], ["H", "2i", 0.3448, 0.5532, 0.7926], ["H", "2i", 0.3946, 0.7782, 0.7858], ["H", "2i", 0.4122, 0.2991, 0.058], ["H", "2i", 0.4801, 0.3118, 0.6202], ["O", "2i", 0.1225, 0.2986, 0.7942], ["O", "2i", 0.1358, 0.7174, 0.4443], ["O", "2i", 0.2903, 0.6033, 0.1093], ["O", "2i", 0.3639, 0.9109, 0.0975], ["N", "2i", 0.0229, 0.6995, 0.8937], ["N", "2i", 0.0345, 0.7833, 0.3324], ["S", "2i", 0.2833, 0.7321, 0.0097]], "relaxed_in": "r²SCAN+rVV10", "starting_structure": "a measured one from the Crystallography Open Database"}, "ground_state": {"method": "r²SCAN+rVV10", "program": "dft", "energy_above_hull_meV_per_atom": 376, "band_gap_eV": 2.28, "magnetic_order": "none"}, "notes_on_the_results": {"notes": ["With 2% less and more volume (steps of 0.02 in ln V), and the shape and atoms relaxed, the pressure changes by +0.30 and −0.25 GPa, which is a bulk modulus of 13.8 GPa. Each 1% of volume changes a by 0.40%, b by 0.22% and c by 0.43%, and the angles too.", "The r²SCAN+rVV10 gap changes by −32 meV when squeezed and by +31 meV when stretched, so dE/d ln V is 1.58 eV and dE/dP is −114.5 meV per GPa.", "The least direct gap changes by −30 meV when squeezed and by +29 meV when stretched, so its dE/d ln V is 1.47 eV and its dE/dP is −106.4 meV per GPa.", "The remaining notes are on the crystal's structure and ground state.", "Its volume ends 8% smaller than in the measured structure from which it began. The calculation leaves out thermal and zero-point expansion."]}, "run_times": {"this_property": ["r²SCAN+rVV10 relaxation in a fixed cell, 11 runs (44 atoms, 96 k-points): from 10 s (1 step) to 1.8 min (10 steps) on 16 vCPUs, summing to 9.0 min.", "r²SCAN+rVV10 single point with band energies, 3 runs (44 atoms, 36 k-points): from 11 s to 13 s (both of those: bands at 55 k-points) on 16 vCPUs, summing to 35 s.", "Together these used 2.6 vCPU-hours."]}}